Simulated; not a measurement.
{"formula": "CuZn5", "space_group": "Amm2", "property": "orbital make-up of the electronic states", "method": {"name": "r²SCAN, with Löwdin's projections of the states", "program": "our DFT code", "known_error": "In our tests on 61 crystals, our DFT code and VASP agreed within 0.05 eV on a centre and 1 point on a share nine times in ten, but another choice of orbitals often changes a share by 10 to 60% of itself, and typically moves a centre by 0.1 eV, or by 0.3 for an early metal's d and 0.7 for a metal's p."}, "notes": ["Our DFT code projects the states on free atoms' orbitals, made orthogonal by Löwdin's method, and our own script averages over energy, so counts and shares are approximate.", "A shell's centre is the mean energy of the middle 80% of its filled states, over all its element's atoms, and its marks are the means around their 10% and 90% points. Its count includes its share of the bonds, so a formally empty shell has one too.", "In our tests against measurement (in arXiv:1505.05245 and arXiv:2007.11150), r²SCAN put the d states of Zn and Cd 1.6 to 3.2 eV too high.", "Energies are from the Fermi level, and states are counted down to −12 eV, or −17 for Zn 3d. A shell may have gaps between its marks, so its centre is a mean and needn't be a level. Weight in a distant band can pull a mark far out, and the centre too.", "Densities of states are of both spins, and are converged to about 5%, except beside narrow peaks and in dips. Those at the Fermi level are averaged over about 0.1 eV, so beside a steep edge they take in its tail."], "caution": "Some of these results are doubtful; see the notes after them.", "values": {"filled_shells": {"Cu 3d": {"electrons_per_atom": 9.8, "centre_eV": -3.44, "lower_mark_eV": -4.4, "upper_mark_eV": -2.6}, "Zn 3d": {"electrons_per_atom": 10.0, "centre_eV": -8.03, "lower_mark_eV": -8.7, "upper_mark_eV": -7.4}}, "states_at_the_fermi_level_per_eV_per_atom": 0.18, "mean_states_per_eV_per_atom_in_ranges_from_the_fermi_level": {"−1.5 to 0 eV": 0.25, "−0.3 to 0 eV": 0.2, "0 to 0.3 eV": 0.16, "0 to 1.5 eV": 0.2}, "shares_at_the_fermi_level_percent": {"Cu 3d": 5, "Zn 3d": 2, "the rest": 94}, "states_at_the_fermi_level_per_eV_per_atom_of_its_element": {"Cu 3d": 0.048, "Zn 3d": 0.004}}, "structure": {"cell": {"a": 4.222, "b": 2.732, "c": 13.994}, "sites": [["Cu", "2a", 0, 0, 0], ["Zn", "2a", 0, 0, 0.3382], ["Zn", "2a", 0, 0, 0.6621], ["Zn", "2b", 0.5, 0, 0.2227], ["Zn", "2b", 0.5, 0, 0.5525], ["Zn", "2b", 0.5, 0, 0.8913]], "relaxed_in": "r²SCAN", "starting_structure": "a calculated one from the Alexandria database"}, "ground_state": {"method": "r²SCAN", "program": "our DFT code", "energy_above_hull_meV_per_atom": 7, "magnetic_order": "none"}, "notes_on_the_results": {"notes": ["Within 1.5 eV of the Fermi level the density of states, per eV and atom and averaged over about 0.1 eV, is highest (0.31) at the lower end of that range. Within 1.5 eV of the Fermi level it is lowest (0.16) at +0.25 eV.", "The rest of the states lies in shells that aren't named, such as most elements' outer s, or in no orbital, as between the atoms. At the Fermi level it is so large that the named shells are a poor description. Most metals' empty p shells aren't projected on, so their neighbours' counts and shares take in part of that weight.", "The remaining notes are on the crystal's structure and ground state.", "Another structure of this formula, one from OQMD in space group P-62m, lies 7 meV per atom below the crystal."]}, "run_times": {"this_property": ["Our DFT code, r²SCAN single point with density of states (6 atoms, 1,521 k-points, 9,216-point k-mesh for the density of states): 1.8 min on 16 vCPUs (Intel Xeon)."]}}